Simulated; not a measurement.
{"formula": "Cu2ZnSnSe3S", "space_group": "P1", "property": "dielectric response", "method": {"name": "r²SCAN perturbation theory, at 0 K", "program": "dft", "known_error": "In our tests against measurements, in r²SCAN, electronic permittivities were typically 5% off (81 crystals)."}, "notes": ["The remaining notes are on the crystal's structure and ground state.", "The ground state's two gaps alone don't show whether spin–orbit coupling has inverted the bands.", "r²SCAN puts Cu's and Ag's filled d levels too high, so such a compound's gap is typically 0.6 to 1.1 eV too narrow, and can close."], "caution": "Some of these results are doubtful; see the notes after them.", "values": {"static_permittivity": null, "electronic_permittivity": null, "ionic_permittivity": null, "refractive_index": null, "principal_refractive_indices": null, "birefringence": null, "reflectance_below_the_gap": null, "electronic_polarisability_Å3_per_formula_unit": null, "static_permittivity_tensor": null, "electronic_permittivity_tensor": null, "born_charges_e": null, "infrared_active_frequencies_cm-1": null, "permittivity_that_each_adds": null, "other_optical_frequencies_cm-1": null, "highest_polar_longitudinal_frequency_cm-1": null}, "structure": {"cell": {"a": 5.624, "b": 5.628, "c": 6.874, "alpha": 114.06, "beta": 113.92, "gamma": 90.15}, "sites": [["Cu", "1a", 0, 0, 0], ["Cu", "1a", 0.2948, 0.7635, 0.5278], ["Zn", "1a", 0.5274, 0.4821, 0.0081], ["Sn", "1a", 0.7695, 0.2396, 0.5152], ["Se", "1a", 0.1619, 0.6408, 0.775], ["Se", "1a", 0.3737, 0.3729, 0.254], ["Se", "1a", 0.9129, 0.8533, 0.2542], ["S", "1a", 0.6445, 0.1124, 0.771]], "relaxed_in": "r²SCAN", "starting_structure": "a calculated one from the Materials Project"}, "ground_state": {"method": "r²SCAN", "program": "dft", "energy_above_hull_meV_per_atom": 16, "magnetic_order": "none"}, "notes_on_the_results": {"notes": ["The numbers that follow are only as calculated, and are too unsure to count as results. In r²SCAN the least direct gap is only 0.19 eV, which is too small for us to rely on the response to a field.", "Electronic permittivity ε∞, with the ions held: principal values of 11.98, 12.42 and 12.70, with a mean of 12.36. Well below the gap and above the vibrations, the mean gives a refractive index of 3.516, and the birefringence is 0.103.", "Born charges in e, as means over directions, with their range over an element's sites: Cu +0.97 to +0.98, Zn +2.14, Sn +3.04, Se −1.74 to −1.69, S −1.99.", "Static permittivity, with the ions free and the cell held: principal values of 14.5, 14.9 and 15.7, with a mean of 15.0. Of the 2.65 that the ions add to the mean permittivity, 0.41 comes from the vibration at 173 cm⁻¹ (kinetic energy 59% Se and 35% Cu), 0.37 from that at 202 cm⁻¹ (60% Se and 35% Zn) and 0.27 from that at 308 cm⁻¹ (84% S and 14% Sn). The polar vibrations' mean frequency, weighted by what each adds and taken over inverse squares, is 200 cm⁻¹. That leaves out those under 89 cm⁻¹, which together add only 0.08.", "Optical vibrations at Γ, without the longitudinal shift, run from 63 to 308 cm⁻¹, and number 21. The lowest optical vibration's kinetic energy is 54% Cu and 28% Se, and the highest one's 84% S and 14% Sn. With the field that a long polar wave brings, the highest frequency in any direction is 320 cm⁻¹.", "Spin–orbit coupling may invert the bands, and these values, which leave it out, could then be far off."]}, "run_times": {"this_property": ["r²SCAN DFPT Γ-point phonons, permittivity and Born charges with their ground state (8 atoms, 294 k-points, 1,440-point k-mesh for the field's response in a reduced basis): 73 min on 16 vCPUs (Intel Xeon)."]}}